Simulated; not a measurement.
{"formula": "RuBiSb", "space_group": "P2_1/c", "property": "elastic stiffness", "method": {"name": "r²SCAN, from the stresses under strains of about 2% with the atoms relaxed, at 0 K", "program": "dft", "known_error": "In our tests of r²SCAN on semiconductors and insulators without moments, the bulk modulus was typically 6% from the measured one (167 crystals), and the shear modulus 4%, mostly too high (57). The strained cells have tetrahedra with Blöchl's correction."}, "notes": ["The constants are the independent ones, in Voigt's notation, with x along a and y in the plane of a and b.", "The first three moduli are a polycrystal's, as Hill's means of Reuss's and Voigt's bounds, and they give the sound speeds and the Debye temperature. The hydrostatic bulk modulus is a single crystal's, in the limit of zero pressure. The minimum conductivity is Cahill's estimate of what vibrations alone would carry in the same solid fully disordered, at high temperature, and isn't the crystal's.", "An elastically stable crystal can still have unstable vibrations.", "The values leave out spin–orbit coupling.", "The remaining notes are on the crystal's structure and ground state.", "The ground state's two gaps alone don't show whether spin–orbit coupling has inverted the bands.", "Without spin–orbit coupling, the gap in r²SCAN of a compound of Pb, Bi or Po can be far wider than the real one, as it is in PbTe and Bi₂Te₃."], "structure": {"cell": {"a": 6.55, "b": 6.838, "c": 6.922, "beta": 118.2}, "sites": [["Ru", "4e", 0.2414, 0.0061, 0.4929], ["Bi", "4e", 0.3403, 0.6416, 0.6773], ["Sb", "4e", 0.1553, 0.145, 0.8075]], "relaxed_in": "r²SCAN", "starting_structure": "a calculated one from the Alexandria database"}, "values": {"bulk_modulus_GPa": 113, "shear_modulus_GPa": 74.5, "young_modulus_GPa": 183, "poisson_ratio": 0.23, "elastically_stable": true, "elastic_constants_GPa": {"C11": 184, "C12": 34.7, "C13": 72.2, "C22": 259, "C23": 80.9, "C33": 218, "C44": 108, "C55": 84.0, "C66": 43.7, "C15": -0.4, "C25": 0.0, "C35": -0.5, "C46": -0.2}, "density_g_per_cm3": 10.5, "hydrostatic_bulk_modulus_GPa": 112, "bulk_modulus_bounds_GPa": [112, 115], "shear_modulus_bounds_GPa": [70.4, 78.6], "universal_anisotropy_index": 0.61, "bulk_over_shear_modulus": 1.52, "young_moduli_along_x_y_z_GPa": [160, 228, 171], "linear_compressibilities_along_x_y_z_per_TPa": [4.05, 2.61, 2.28], "longitudinal_sound_speed_km_per_s": 4.5, "transverse_sound_speed_km_per_s": 2.66, "mean_sound_speed_km_per_s": 2.95, "debye_temperature_K": 310, "minimum_lattice_thermal_conductivity_W_per_m_K": 0.68}, "ground_state": {"method": "r²SCAN", "program": "dft", "energy_above_hull_meV_per_atom": 42, "magnetic_order": "none"}, "run_times": {"this_property": ["r²SCAN relaxation in a fixed cell for the elastic constants, 8 runs (12 atoms, 1,100 k-points): from 49 s (5 steps) to 2.3 min (7 steps) on 16 vCPUs (AMD EPYC), summing to 11 min."]}}